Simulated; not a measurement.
{"material": "amorphous SiO₂/largely crystalline HfO₂ with an oxide layer of 50% Ca and 50% Ce, at 10.9×10¹⁴ cations/cm²", "family": "thinner and thicker dipole layers between amorphous silica and largely crystalline hafnia", "design": {"dopant": "Ca", "codopant": "Ce", "share": 50, "cations": 12}, "added_cations_1e14_per_cm2": {"Ca": 5.44, "Ce": 5.44}, "method": "Learned potentials made this structure. NEP89 quenched the two films, and PET-MAD relaxed them, and then, with every mass set to 25 u, melted the middle of the stack at 5000 K, held it at 3200 K for 4.5 ps, cooled it to 1400 K in 9 ps and then to 100 K, and relaxed it. r²SCAN at 500 eV (PAW, Γ point, dipole correction) then relaxed it for up to 12 steps, towards 0.12 eV/Å. Atoms tagged 0 stayed where the potentials put them, and those tagged 2 moved as one body. The undoped stacks' and crystalline oxides' values were calculated beforehand in the DFT code, with the same PAW files. A threshold shift is the vacuum step of a blank, which is the same stack with a layer of HfO₂, less this stack's. The blank's layer has as many cations as this one. What HSE06 adds to the blank is taken from a blank with eight. No cell was tested for whether bonds still join the silica to the hafnia.", "check_against_measurements": "At this dose the method failed its check. With La, Al and Y, mean shifts from the blank were 0.37 V off, where predicting no shift gives 0.29, though the three came out in the measured order. From the stack with no layer, which wasn't the check's zero, they were 0.20 V off. The measured values were interpolated or scaled from other doses, and the other elements and quantities are unchecked at this one. No measured shift was compared for Ca. No measured shift was compared for Ce.", "limits": "There is no silicon channel, gate metal or fixed charge, and the layer was put at the interface by hand. The potentials have no explicit long-range electrostatics. PET-MAD's energies favour large dipoles more than r²SCAN's do, so it probably exaggerates differences between layers. The slab's free faces can set its gap. The melt's height is fixed by an assumed volume for each oxide, which the added thickness mostly repeats.", "note": "This is one small glass. Its step scatters from glass to glass by 0.6 to 1.2 V, depending on the layer, so only the mean of many is a prediction. A state's shares are as the DFT code divides it among the atoms, and another division would give other shares.", "zero_of_the_shifts": "The blank only adds HfO₂ to HfO₂, which should shift nothing, yet its vacuum step lies 0.41 ± 0.05 V from that of the stack with no layer, for an unknown cause. So the zero of these shifts is unsure by about that much, and those from the blank were mostly more negative than the measured ones.", "threshold_shift_of_all_cells_V": {"mean": -0.842, "standard_error": 0.06, "cells": 122, "mean_from_the_stack_with_no_layer": -0.416}, "r2SCAN": {"vacuum_step_hafnia_less_silica_eV": -1.62, "slab_gap_eV": 1.515, "highest_filled_state_shares": {"Si": 0.02, "O": 0.94, "Hf": 0.01, "Ce": 0.02, "Ca": 0.01}, "lowest_empty_state_shares": {"Si": 0.0, "O": 0.05, "Hf": 0.0, "Ce": 0.94, "Ca": 0.0}, "threshold_shift_V": -0.63, "largest_force_left_eV_per_angstrom": 0.081, "dopants": {"Ca": {"effective_coordination_number": 5.14, "oxygen_bond_angstrom": 2.358, "share_of_its_oxygens_on_Si": 0.57, "share_of_its_oxygens_on_Hf": 0.61}, "Ce": {"effective_coordination_number": 5.02, "oxygen_bond_angstrom": 2.237, "share_of_its_oxygens_on_Si": 0.33, "share_of_its_oxygens_on_Hf": 0.7}}, "Si_O_Si_bridges": 37, "oxygens_on_one_Si": 22, "O_O_bonds": 0}, "structure_from_the_learned_potentials": {"cell_angstrom": [10.5, 10.5, 30.0], "elements": "Si O O O O Si Si O O O Si O Si O O Si Si O Si Si O O O O O O O Si O O Si O O O O O O O Si O Si Si O O Si O Si O O O O Si O O O O Si O O O Si O O Si O O Si O O Si Si Si O Hf Hf O O O O O O O O Hf O Hf O O O O O Hf O Hf O Hf O O O O O Hf Hf O O Hf Hf O O O O O Hf Hf O O O O Hf Hf O O O O Hf Hf O O O O Hf Hf O O Hf Hf O Hf Hf O O O Hf O Ce O O O Ce O Ca Ca O Ce O O O O O Ca O O O O Ca O O O Ca Ce Ca O Ce Ce", "tags": "000001011011011100101010101100101100001101100101011011011110000110100100221222121111112221212121122121112212111222111122122112111222222112212211111111111111111111111111111111", "positions_angstrom": [[2.89, 8.423, 5.632], [7.888, 6.806, 5.98], [8.286, 2.009, 6.958], [9.665, 8.575, 5.484], [4.387, 8.602, 5.056], [0.782, 2.17, 13.583], [6.776, 9.222, 8.513], [4.176, 3.294, 9.735], [0.71, 2.57, 15.147], [8.072, 8.752, 7.649], [9.515, 5.909, 15.869], [3.72, 3.746, 18.769], [1.938, 3.24, 6.699], [7.228, 0.083, 9.272], [4.719, 7.537, 12.853], [9.05, 6.115, 9.777], [1.843, 8.073, 8.173], [3.144, 2.26, 6.219], [0.455, 8.472, 10.594], [1.388, 6.0, 6.174], [6.229, 2.098, 10.465], [4.971, 0.527, 5.467], [4.466, 8.44, 15.409], [1.742, 9.541, 5.274], [10.012, 4.987, 10.619], [8.966, 5.626, 8.168], [9.863, 7.537, 9.802], [0.286, 3.692, 11.16], [0.643, 9.047, 7.632], [0.4, 2.81, 6.395], [0.491, 1.053, 9.884], [2.182, 4.626, 5.936], [6.258, 8.19, 9.625], [8.499, 1.504, 15.769], [7.006, 9.18, 5.222], [5.868, 2.868, 5.911], [1.496, 6.551, 7.705], [10.315, 5.756, 5.876], [3.916, 7.391, 14.272], [7.763, 6.231, 10.736], [8.16, 8.385, 6.055], [6.874, 0.591, 10.784], [8.171, 0.651, 11.714], [10.125, 0.452, 6.004], [8.85, 5.644, 6.545], [2.099, 1.471, 9.891], [0.329, 9.528, 6.094], [1.88, 8.188, 9.772], [4.987, 1.571, 7.97], [10.275, 2.246, 10.731], [4.862, 8.819, 18.151], [9.874, 1.693, 6.976], [0.226, 10.085, 10.427], [5.7, 10.26, 11.512], [2.157, 7.042, 5.196], [5.879, 4.003, 15.864], [4.573, 4.359, 14.872], [7.299, 9.273, 13.508], [0.473, 8.083, 12.126], [5.635, 9.435, 7.386], [4.702, 1.822, 6.378], [6.578, 3.609, 8.272], [3.113, 8.473, 7.249], [5.116, 7.359, 18.87], [0.112, 5.365, 17.016], [1.97, 3.516, 8.284], [2.591, 3.024, 9.67], [10.328, 1.296, 8.461], [8.047, 4.34, 6.081], [5.54, 2.638, 9.094], [7.188, 3.207, 6.803], [5.518, 9.542, 5.773], [3.55, 2.216, 23.116], [0.05, 0.746, 24.509], [3.35, 9.281, 20.542], [7.046, 2.215, 23.12], [5.295, 4.703, 24.886], [5.301, 7.144, 24.937], [5.387, 9.084, 21.269], [5.302, 9.952, 24.882], [7.264, 9.795, 18.798], [5.653, 4.712, 20.338], [8.748, 8.69, 21.31], [2.69, 1.646, 15.693], [6.61, 7.222, 19.474], [0.206, 4.583, 20.667], [0.047, 4.744, 22.929], [0.044, 7.467, 23.124], [0.055, 9.995, 22.925], [2.259, 9.162, 18.805], [1.803, 9.95, 24.88], [3.085, 9.152, 16.902], [3.547, 4.744, 22.93], [5.658, 4.2, 18.306], [0.048, 2.218, 23.123], [8.327, 2.384, 19.842], [9.949, 9.337, 18.737], [3.548, 7.465, 23.126], [8.796, 4.703, 24.884], [9.521, 6.18, 20.125], [7.052, 7.463, 23.117], [5.502, 0.409, 18.428], [10.443, 9.912, 20.733], [4.592, 1.405, 14.919], [1.802, 1.891, 24.932], [3.551, 0.745, 24.507], [6.337, 1.871, 15.701], [8.794, 7.148, 24.944], [3.718, 0.646, 17.304], [7.116, 6.639, 13.827], [8.8, 3.724, 21.312], [3.554, 9.99, 22.925], [7.048, 5.997, 24.513], [8.796, 3.333, 23.411], [8.465, 6.931, 16.603], [1.426, 0.697, 20.599], [7.018, 1.995, 13.764], [5.95, 2.244, 17.711], [7.047, 0.748, 24.511], [8.798, 8.583, 23.408], [4.053, 0.565, 19.882], [1.796, 4.7, 24.885], [8.802, 9.956, 24.876], [1.528, 5.723, 19.507], [8.388, 0.495, 13.73], [1.798, 8.581, 23.408], [10.387, 3.219, 19.3], [9.026, 9.492, 15.434], [6.573, 10.454, 16.505], [5.296, 1.896, 24.939], [5.297, 3.335, 23.411], [5.301, 8.581, 23.41], [1.792, 7.142, 24.938], [7.049, 9.993, 22.928], [0.043, 5.996, 24.514], [7.196, 9.94, 20.829], [1.881, 3.571, 21.253], [1.799, 3.333, 23.409], [3.545, 5.995, 24.516], [4.882, 6.087, 17.861], [8.796, 1.896, 24.938], [7.049, 4.741, 22.929], [8.56, 10.297, 17.247], [1.934, 10.227, 15.651], [6.458, 7.94, 11.744], [1.573, 8.595, 21.296], [6.582, 1.332, 20.127], [10.33, 0.879, 13.372], [2.379, 2.061, 19.372], [7.633, 4.089, 18.837], [1.018, 6.085, 12.969], [7.316, 4.396, 13.656], [0.269, 3.602, 12.804], [7.067, 8.038, 15.259], [2.348, 1.809, 13.435], [1.587, 2.354, 17.389], [10.202, 6.632, 14.617], [5.01, 3.947, 13.393], [8.82, 4.464, 15.466], [3.461, 5.244, 20.688], [1.876, 3.918, 10.832], [2.352, 7.451, 14.033], [1.923, 7.452, 16.946], [3.268, 3.703, 15.59], [0.586, 8.863, 14.344], [3.954, 7.337, 20.016], [9.029, 1.467, 18.196], [8.954, 0.754, 20.938], [4.646, 1.776, 12.698], [0.541, 7.391, 18.578], [2.601, 5.244, 17.135], [4.268, 5.951, 14.999], [7.505, 5.752, 20.707], [9.957, 3.083, 16.891]]}, "structure_after_r2SCAN": {"cell_angstrom": [10.5, 10.5, 30.0], "elements": "Si O O O O Si Si O O O Si O Si O O Si Si O Si Si O O O O O O O Si O O Si O O O O O O O Si O Si Si O O Si O Si O O O O Si O O O O Si O O O Si O O Si O O Si O O Si Si Si O Hf Hf O O O O O O O O Hf O Hf O O O O O Hf O Hf O Hf O O O O O Hf Hf O O Hf Hf O O O O O Hf Hf O O O O Hf Hf O O O O Hf Hf O O O O Hf Hf O O Hf Hf O Hf Hf O O O Hf O Ce O O O Ce O Ca Ca O Ce O O O O O Ca O O O O Ca O O O Ca Ce Ca O Ce Ce", "tags": "000001011011011100101010101100101100001101100101011011011110000110100100221222121111112221212121122121112212111222111122122112111222222112212211111111111111111111111111111111", "positions_angstrom": [[2.89, 8.423, 5.632], [7.888, 6.806, 5.98], [8.286, 2.009, 6.958], [9.665, 8.575, 5.484], [4.387, 8.602, 5.056], [0.962, 2.228, 13.499], [6.776, 9.222, 8.513], [4.205, 3.283, 9.739], [0.898, 2.6, 15.066], [8.072, 8.752, 7.649], [9.676, 6.027, 15.766], [3.991, 3.889, 18.658], [1.938, 3.24, 6.699], [7.246, 0.086, 9.246], [4.838, 7.62, 12.749], [9.084, 6.133, 9.762], [1.843, 8.073, 8.173], [3.144, 2.26, 6.219], [0.452, 8.51, 10.568], [1.388, 6.0, 6.174], [6.285, 2.111, 10.445], [4.971, 0.527, 5.467], [4.618, 8.571, 15.283], [1.742, 9.541, 5.274], [10.102, 5.06, 10.597], [8.966, 5.626, 8.168], [9.832, 7.591, 9.789], [0.355, 3.755, 11.13], [0.643, 9.047, 7.632], [0.4, 2.81, 6.395], [0.502, 1.09, 9.88], [2.182, 4.626, 5.936], [6.303, 8.18, 9.626], [8.722, 1.622, 15.643], [7.006, 9.18, 5.222], [5.868, 2.868, 5.911], [1.496, 6.551, 7.705], [10.315, 5.756, 5.876], [4.063, 7.496, 14.172], [7.823, 6.194, 10.761], [8.16, 8.385, 6.055], [6.959, 0.616, 10.754], [8.301, 0.669, 11.619], [10.125, 0.452, 6.004], [8.85, 5.644, 6.545], [2.116, 1.486, 9.891], [0.329, 9.528, 6.094], [1.879, 8.187, 9.772], [4.987, 1.571, 7.97], [10.31, 2.327, 10.689], [5.11, 8.944, 17.981], [9.874, 1.693, 6.976], [0.244, 10.118, 10.414], [5.814, 10.304, 11.53], [2.157, 7.042, 5.196], [6.061, 4.135, 15.757], [4.769, 4.491, 14.748], [7.457, 9.378, 13.479], [0.476, 8.123, 12.098], [5.635, 9.435, 7.386], [4.702, 1.822, 6.378], [6.578, 3.609, 8.272], [3.113, 8.473, 7.249], [5.362, 7.496, 18.721], [0.284, 5.496, 16.907], [1.97, 3.516, 8.284], [2.62, 3.03, 9.659], [10.328, 1.296, 8.461], [8.047, 4.34, 6.081], [5.558, 2.632, 9.086], [7.188, 3.207, 6.803], [5.518, 9.542, 5.773], [3.822, 2.395, 22.99], [0.322, 0.925, 24.383], [3.616, 9.426, 20.426], [7.318, 2.394, 22.994], [5.567, 4.882, 24.759], [5.573, 7.323, 24.81], [5.655, 9.232, 21.139], [5.574, 10.132, 24.756], [7.506, 9.918, 18.669], [5.922, 4.858, 20.216], [9.025, 8.852, 21.176], [2.91, 1.774, 15.598], [6.857, 7.367, 19.332], [0.466, 4.718, 20.541], [0.319, 4.922, 22.802], [0.316, 7.646, 22.997], [0.327, 10.174, 22.798], [2.5, 9.283, 18.696], [2.074, 10.129, 24.754], [3.288, 9.286, 16.781], [3.819, 4.923, 22.804], [5.912, 4.332, 18.157], [0.32, 2.397, 22.996], [8.576, 2.528, 19.74], [10.22, 9.503, 18.596], [3.82, 7.644, 23.0], [9.068, 4.882, 24.758], [9.809, 6.332, 19.999], [7.324, 7.642, 22.991], [5.744, 0.543, 18.29], [10.708, 10.075, 20.626], [4.811, 1.555, 14.822], [2.074, 2.07, 24.806], [3.823, 0.924, 24.381], [6.568, 2.022, 15.571], [9.066, 7.326, 24.817], [3.928, 0.776, 17.188], [7.233, 6.771, 13.761], [9.054, 3.905, 21.185], [3.826, 10.168, 22.799], [7.32, 6.176, 24.386], [9.068, 3.512, 23.285], [8.619, 7.044, 16.492], [1.698, 0.848, 20.485], [7.241, 2.124, 13.636], [6.168, 2.379, 17.581], [7.319, 0.927, 24.385], [9.07, 8.762, 23.282], [4.3, 0.694, 19.742], [2.068, 4.878, 24.758], [9.074, 10.135, 24.75], [1.796, 5.818, 19.349], [8.571, 0.589, 13.633], [2.069, 8.76, 23.282], [10.623, 3.342, 19.203], [9.22, 9.595, 15.35], [6.796, 10.596, 16.376], [5.568, 2.075, 24.812], [5.569, 3.514, 23.284], [5.573, 8.76, 23.283], [2.064, 7.321, 24.812], [7.321, 10.172, 22.801], [0.315, 6.174, 24.388], [7.459, 10.093, 20.705], [2.15, 3.725, 21.12], [2.071, 3.512, 23.282], [3.817, 6.174, 24.39], [5.144, 6.22, 17.714], [9.068, 2.075, 24.812], [7.321, 4.92, 22.803], [8.804, 10.435, 17.152], [2.116, 10.357, 15.559], [6.618, 7.976, 11.727], [1.825, 8.747, 21.167], [6.834, 1.463, 19.991], [10.523, 0.934, 13.257], [2.648, 2.22, 19.268], [7.883, 4.23, 18.706], [1.184, 6.169, 12.88], [7.526, 4.54, 13.46], [0.371, 3.656, 12.772], [7.193, 8.186, 15.226], [2.532, 1.92, 13.326], [1.848, 2.596, 17.286], [10.376, 6.74, 14.523], [5.222, 4.08, 13.274], [8.996, 4.584, 15.347], [3.732, 5.391, 20.564], [1.944, 3.964, 10.806], [2.501, 7.558, 13.932], [2.129, 7.578, 16.828], [3.449, 3.832, 15.436], [0.75, 8.966, 14.262], [4.206, 7.483, 19.871], [9.222, 1.629, 18.074], [9.222, 0.917, 20.819], [4.815, 1.873, 12.602], [0.799, 7.53, 18.491], [2.789, 5.327, 17.037], [4.441, 6.075, 14.909], [7.762, 5.898, 20.568], [10.184, 3.224, 16.781]]}, "run_times": ["melt and quench of 2 cells with the learned potential PET-MAD, 64 runs (174 atoms): 2,897 to 6,172 s each on 4 vCPUs (AMD EPYC, Intel Xeon).", "r²SCAN relaxation, 128 runs (174 atoms): 492 to 6,508 s each on 16 vCPUs (AMD EPYC, Intel Xeon).", "HSE06 single point, 3 runs (174 atoms): 1,021 to 1,399 s each on 16 vCPUs (Intel Xeon)."]}